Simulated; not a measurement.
{"formula": "MnCo3P4", "space_group": "Pm", "property": "relaxed structure and formation energy", "method": {"name": "r²SCAN", "program": "dft", "known_error": "On magnetic metals in our tests, it missed measured formation enthalpies by 0.08 eV per atom and volumes by 2% on average. Its competing phases and elements may have used any of our builds. Put on one zero, their energies agreed within 0.13 meV per atom in nine of ten, but about one magnetic run in fifty ended in another state."}, "notes": ["A learned potential took the relaxation's first steps, and DFT finished it. No distortion of lower symmetry was looked for, except any that an order of spins or orbitals brings, so the crystal may be unstable against one.", "The hull is built from a list of measured and predicted phases of these elements, in the same method. Most of those were relaxed by a learned potential and then loosely by DFT, which in a few left the potential's cell as it was.", "In our tests the cohesive energies of 22 transition metals missed by 0.4 eV per atom on average, and a compound carries its elements' errors in proportion.", "The states at the Fermi level are averaged over about 0.1 eV.", "A label such as Co1 counts that element's sites, in the structure's order.", "Our list of phases has no other structure of this formula, so none was compared.", "r²SCAN puts the magnetic metals Cr, Fe and Co too low in energy beside many of their compounds, so one that has been made can seem unstable, most of all where that element is among its competing phases. In our tests, the formation energies of CoSb, Co₂P, Zr₂Co, HfCo₂, FeGe, FeSi and Cr₃Si lay about 0.1 to 0.2 eV per atom above measured ones, but those of Pt's alloys with Cr or Fe (CrPt₃, FePt, FePt₃ and Fe₃Pt) lay about as far below.", "r²SCAN can give a metal moments that are too large, or that the real one lacks, and can choose the wrong order."], "caution": "Some of these results are doubtful; see the notes after them.", "values": {"formation_energy_eV_per_atom": -0.529, "energy_above_hull_meV_per_atom": 32, "cohesive_energy_eV_per_atom": 4.4, "band_gap_eV": 0.0, "states_at_fermi_level_per_eV_per_atom": 0.19, "unenhanced_sommerfeld_coefficient_mJ_per_K2_per_mol_of_atoms": 0.45, "density_g_per_cm3": 6.51, "volume_Å3_per_atom": 11.34, "magnetic_order": "ferromagnetic", "kind_of_order_is_decided_in_this_method": false, "net_moment_μB_per_formula_unit": 0.53, "dimensions_of_bonding": 3, "is_polar": true, "nearest_neighbours_Å": {"Mn–P": 2.18, "Co–P": 2.2}, "neighbours": {"Mn": "6 P (1 at 2.18, 2 at 2.28 and 3 at 2.32 Å) and 4 Co (1 at 2.57, 1 at 2.59 and 2 at 2.76 Å) [MnP₆ octahedron, angles 70 to 106°]", "Co1 and Co3": "6 P at 2.20 to 2.35 Å, 2 Mn at 2.57 to 2.76 Å and 2 Co at 2.56 to 2.78 Å [CoP₆ octahedron, angles 71 to 106°]", "Co2": "6 P at 2.20 to 2.37 Å and 4 Co (1 at 2.56, 1 at 2.57 and 2 at 2.78 Å) [CoP₆ octahedron, angles 72 to 104°]", "P1": "5 Co (1 at 2.20, 2 at 2.23 and 2 at 2.37 Å), 1 Mn at 2.32 Å and 2 P at 2.64 Å", "P2": "1 Mn at 2.18 Å and 5 Co (2 at 2.23 and 3 at 2.35 Å)", "P3": "4 Co (1 at 2.20, 2 at 2.25 and 1 at 2.32 Å) and 2 Mn at 2.32 Å", "P4": "4 Co (1 at 2.20, 1 at 2.31 and 2 at 2.34 Å), 2 Mn at 2.28 Å and 2 P at 2.64 Å"}, "shortest_distances_of_other_pairs_Å": {"Mn–Mn": 3.23}, "lowest_mixture_of_other_formulas": [{"formula": "CoP2", "space_group": "P2_1/c", "share_of_atoms": 0.375, "formation_energy_eV_per_atom": -0.519, "structure_is_from": "the Materials Project"}, {"formula": "MnCoP", "space_group": "Pnma", "share_of_atoms": 0.375, "formation_energy_eV_per_atom": -0.642, "structure_is_from": "the Materials Project"}, {"formula": "CoP", "space_group": "Pnma", "share_of_atoms": 0.25, "formation_energy_eV_per_atom": -0.505, "structure_is_from": "the Materials Project"}], "energy_above_that_mixture_meV_per_atom": 32}, "structure": {"cell": {"a": 5.026, "b": 3.226, "c": 5.595, "beta": 90.16}, "sites": [["Mn", "1a", 0, 0, 0], ["Co", "1a", 0.4985, 0, 0.1057], ["Co", "1b", 0.5009, 0.5, 0.5093], ["Co", "1b", 1.0017, 0.5, 0.6008], ["P", "1a", 0.1853, 0, 0.3807], ["P", "1a", 0.6929, 0, 0.725], ["P", "1b", 0.3055, 0.5, 0.8849], ["P", "1b", 0.8064, 0.5, 0.2275]], "relaxed_in": "r²SCAN", "before_relaxation": {"source": "a calculated one from the Open Quantum Materials Database", "space_group": "Pm", "cell": {"a": 5.062, "b": 3.212, "c": 5.631, "beta": 90.26}, "sites": [["Mn", "1a", 0, 0, 0], ["Co", "1a", 0.4992, 0, 0.1066], ["Co", "1b", 0.4977, 0.5, 0.5069], ["Co", "1b", 0.9985, 0.5, 0.6013], ["P", "1a", 0.1838, 0, 0.379], ["P", "1a", 0.6921, 0, 0.7248], ["P", "1b", 0.3039, 0.5, 0.8842], ["P", "1b", 0.8062, 0.5, 0.2267]]}}, "notes_on_the_results": {"notes": ["Through its 6 P, Mn shares faces with 2 Co, edges with 2 Mn and 4 Co, and corners with 12 Co. Through its 6 P, Co1 shares faces with 2 Mn, edges with 6 Co, and corners with 4 Mn and 8 Co (Co–P–Co 123 to 134°). Through its 6 P, Co2 shares faces with 2 Co, edges with 6 Co, and corners with 8 Mn and 4 Co (Co–P–Co 127 to 128°). Through its 6 P, Co3 shares faces with 2 Co, edges with 4 Mn and 2 Co, and corners with 12 Co (Co–P–Co 123 to 134°).", "The formation energy is relative to antiferromagnetic δ-Mn (lower in r²SCAN than its usual form), ferromagnetic fcc Co (lower in r²SCAN than its usual form) and black P (measured enthalpies usually start from red P or else from white P, which lies higher).", "The relaxed crystal is itself among the listed phases, one from OQMD.", "The magnetic order is undecided, since the lowest states are too close to rank with confidence.", "Its electrons could fill whole bands, but these overlap the next by at least 1.82 eV."]}, "run_times": {"relaxation_and_ground_state": ["The learned potential PET-OMat, first guess at the structure, which DFT may not use (8 atoms): 19 s on 4 vCPUs (AMD EPYC).", "r²SCAN single point, 2 runs (8 atoms): 16 s (90 k-points, spin-polarised) and 24 s (480 k-points, light settings) on 4 vCPUs (AMD EPYC).", "r²SCAN single point, 16 runs (spin-polarised): from 11 s (8 atoms, 480 k-points, light settings) to 2.1 min (32 atoms, 120 k-points, light settings) on 16 vCPUs (AMD EPYC), summing to 8.4 min.", "r²SCAN relaxation, 3 runs (spin-polarised): from 28 s (8 atoms, 420 k-points, 5 steps) to 69 s (16 atoms, 500 k-points, 4 steps) on 16 vCPUs (AMD EPYC), summing to 2.2 min.", "r²SCAN single point, 6 runs (spin-polarised, light settings): from 27 s (16 atoms, 252 k-points) to 2.5 min (8 atoms, 432 k-points) on 16 vCPUs (AMD EPYC), summing to 7.6 min.", "r²SCAN single point with band energies (8 atoms, 1,000 k-points, bands at 626 k-points, spin-polarised): 42 s on 16 vCPUs (AMD EPYC).", "Together these used 5.1 vCPU-hours."]}}